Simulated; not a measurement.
{"formula": "LuOsB4", "space_group": "Pbam", "property": "orbital make-up of the electronic states", "method": {"name": "r²SCAN, with Löwdin's projections of the states", "program": "our DFT code", "known_error": "In our tests on 61 crystals, our DFT code and VASP agreed within 0.05 eV on a centre and 1 point on a share nine times in ten, but another choice of orbitals often changes a share by 10 to 60% of itself, and typically moves a centre by 0.1 eV, or by 0.3 for an early metal's d and 0.7 for a metal's p."}, "notes": ["Our DFT code projects the states on free atoms' orbitals, made orthogonal by Löwdin's method, and our own script averages over energy, so counts and shares are approximate.", "A shell's centre is the mean energy of the middle 80% of its filled states, over all its element's atoms, and its marks are the means around their 10% and 90% points. Its count includes its share of the bonds, so a formally empty shell has one too.", "Energies are from the Fermi level, and states are counted down to −12 eV, or −17 for Lu 5d and B 2p. A shell may have gaps between its marks, so its centre is a mean and needn't be a level. Weight in a distant band can pull a mark far out, and the centre too.", "Densities of states are of both spins, and are converged to about 5%, except beside narrow peaks and in dips. Those at the Fermi level are averaged over about 0.1 eV, so beside a steep edge they take in its tail.", "The rest of the states lies in shells that aren't named, such as most elements' outer s, or in no orbital, as between the atoms. Most metals' empty p shells aren't projected on, so their neighbours' counts and shares take in part of that weight.", "The d shell of Lu is wide enough to take in part of the neighbours' states, so its weight in the filled states and at the Fermi level can be too high.", "r²SCAN puts Lu's filled 4f levels too high, so their centre is too shallow.", "These states are calculated without spin–orbit coupling, which would split Lu 4f and Os 5d."], "structure": {"cell": {"a": 5.901, "b": 11.411, "c": 3.523}, "sites": [["Lu", "4g", 0.129, 0.15, 0], ["Os", "4g", 0.1423, 0.406, 0], ["B", "4h", 0.0238, 0.6925, 0.5], ["B", "4h", 0.1133, 0.5476, 0.5], ["B", "4h", 0.135, 0.9705, 0.5], ["B", "4h", 0.2079, 0.8138, 0.5]], "relaxed_in": "r²SCAN", "starting_structure": "a calculated one from the Materials Project"}, "values": {"filled_shells": {"Lu 5d": {"electrons_per_atom": 2.1, "centre_eV": -4.91, "lower_mark_eV": -10.9, "upper_mark_eV": -1.5}, "Lu 4f": {"electrons_per_atom": 14.0, "centre_eV": -4.84, "lower_mark_eV": -5.0, "upper_mark_eV": -4.7}, "Os 5d": {"electrons_per_atom": 6.7, "centre_eV": -3.9, "lower_mark_eV": -7.9, "upper_mark_eV": -1.1}, "B 2p": {"electrons_per_atom": 2.5, "centre_eV": -5.47, "lower_mark_eV": -10.4, "upper_mark_eV": -2.2}}, "states_at_the_fermi_level_per_eV_per_atom": 0.14, "mean_states_per_eV_per_atom_in_ranges_from_the_fermi_level": {"−1.5 to 0 eV": 0.2, "−0.3 to 0 eV": 0.11, "0 to 0.3 eV": 0.2, "0 to 1.5 eV": 0.21}, "shares_at_the_fermi_level_percent": {"Os 5d": 44, "B 2p": 36, "Lu 5d": 16, "Lu 4f": 1, "the rest": 4}, "states_at_the_fermi_level_per_eV_per_atom_of_its_element": {"Lu 5d": 0.13, "Lu 4f": 0.005, "Os 5d": 0.36, "B 2p": 0.074}}, "ground_state": {"method": "r²SCAN", "program": "our DFT code", "energy_above_hull_meV_per_atom": 4, "magnetic_order": "none"}, "notes_on_the_results": {"notes": ["Within 1.5 eV of the Fermi level the density of states, per eV and atom and averaged over about 0.1 eV, is highest (0.33) at −0.90 eV. It stays above half of that from −1.28 to −0.48 eV. Within 1.5 eV of the Fermi level it is lowest (0.11) at −0.20 eV."]}, "run_times": {"this_property": ["Our DFT code, r²SCAN single point with density of states (24 atoms, 180 k-points, 1,254-point k-mesh for the density of states): 53 s on 16 vCPUs (AMD EPYC)."]}}